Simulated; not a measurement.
{"formula": "Ba3In2As4", "space_group": "C2/m", "property": "effective masses", "method": {"name": "r²SCAN+rVV10 without spin–orbit coupling or phonons, as the bare bands' conductivity masses, averaged over each edge's carriers at 300 K", "program": "The DFT code and BoltzTraP2 26.3.1"}, "notes": ["A carrier's mass is the harmonic mean over directions.", "The distance to the next band is the least at one k-point, among the states within 0.1 eV of the edge.", "Coordinates of k are in the reciprocal axes of the conventional cell."], "caution": "Some of these results are doubtful; see the notes after them.", "values": {"electron_mass_mₑ": 0.34, "electron_masses_by_direction_mₑ": {"along b": 0.13, "at 11° from the normal to the ab plane": 1.1, "at 11° from a": 2.1}, "electron_density_of_states_mass_mₑ": 0.63, "effective_density_of_conduction_states_at_300_K_per_cm3": 1.3e+19, "conduction_bottom_at": "zone-boundary point k = (1, 0, 0)", "distance_to_the_next_conduction_band_eV": 0.59, "hole_mass_mₑ": 0.4, "hole_masses_by_direction_mₑ": {"along b": 0.18, "at 9° from a": 0.59, "at 9° from the normal to the ab plane": 3.7}, "hole_density_of_states_mass_mₑ": 0.66, "effective_density_of_valence_states_at_300_K_per_cm3": 1.3e+19, "valence_top_at": "zone-boundary point k = (0, 0, 0.5)", "distance_to_the_next_valence_band_eV": 0.42}, "structure": {"cell": {"a": 14.966, "b": 4.447, "c": 10.141, "beta": 123.74}, "sites": [["Ba", "2a", 0, 0, 0], ["Ba", "4i", 0.3702, 0, 0.2627], ["In", "4i", 0.3161, 0, 0.6547], ["As", "4i", 0.1006, 0, 0.4075], ["As", "4i", 0.3162, 0, 0.9091]], "relaxed_in": "r²SCAN+rVV10", "starting_structure": "a calculated one from the Alexandria database"}, "ground_state": {"method": "r²SCAN+rVV10", "program": "dft", "energy_above_hull_meV_per_atom": 33, "magnetic_order": "none"}, "notes_on_the_results": {"notes": ["The gap of these bands, 0.21 eV, is well under HSE06's with spin–orbit coupling, 0.48, so a light band's mass is probably too light.", "The remaining notes are on the crystal's structure and ground state.", "The crystal lies 33 meV per atom above another structure of this formula, one built by analogy with a form of Ba₃In₂P₄, in space group C2/c.", "In r²SCAN+rVV10, a gap as narrow as this crystal's is often half the real one, or less."], "on_the_method": {"known_error": "These bands' gap is far from HSE06's, which our tests don't cover, and a light band's mass can then be off by a factor of two or more."}}, "run_times": {"this_property": ["r²SCAN+rVV10 single point with band energies, 6 runs (9 atoms, 81 k-points): from 9 s (bands at 58 k-points) to 17 s (bands at 320 k-points) on 16 vCPUs, summing to 77 s.", "BoltzTraP2, band interpolation and Boltzmann transport (9 atoms, 3 bands, 654 irreducible k-points): 22 s on 4 vCPUs (Intel Xeon).", "Together these used 22 vCPU-minutes."]}}